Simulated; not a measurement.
{"formula": "C4H14F5InN2", "space_group": "Ibam", "property": "band gap", "method": {"name": "HSE06, without phonons or spin–orbit coupling, but for the values that name the coupling", "program": "dft"}, "notes": ["Coordinates of k are in the reciprocal axes of the conventional cell."], "structure": {"cell": {"a": 9.047, "b": 11.258, "c": 8.484}, "sites": [["N", "8j", 0.2136, 0.2832, 0], ["H", "8j", 0.205, 0.1929, 0], ["H", "16k", 0.0065, 0.3044, 0.1047], ["H", "16k", 0.1392, 0.4999, 0.1037], ["H", "16k", 0.2302, 0.1896, 0.3991], ["In", "4a", 0, 0, 0.25], ["C", "8j", 0.0641, 0.337, 0], ["C", "8j", 0.0761, 0.4713, 0], ["F", "4c", 0, 0, 0], ["F", "16k", 0.1604, 0.1296, 0.2414]], "relaxed_in": "r²SCAN+rVV10", "starting_structure": "a measured one from the Crystallography Open Database"}, "values": {"band_gap_eV": 7.48, "gap_type": "indirect", "valence_top_at": "zone-boundary point k = (0, 1, 0)", "conduction_bottom_at": "Γ", "least_direct_gap_eV": 7.52, "least_direct_gap_at": "Γ", "band_gap_with_spin_orbit_eV": 7.48}, "ground_state": {"method": "r²SCAN+rVV10", "program": "dft", "energy_above_hull_meV_per_atom": 51, "band_gap_eV": 6.26, "magnetic_order": "none"}, "notes_on_the_results": {"notes": ["Spin–orbit coupling doesn't change the gap in r²SCAN on this structure, and so is taken not to change HSE06's."], "on_the_method": {"known_error": "In our tests on 19 halides to which it gave over 6 eV, HSE06 was 2 eV narrower than the measured gap on average."}}, "run_times": {"this_property": ["HSE06 single point with band energies (52 atoms, 16 k-points, bands at 3 k-points): 33 s on 16 vCPUs (AMD EPYC).", "r²SCAN single point (52 atoms, 3×3×3 k-mesh): 11 s on 4 vCPUs (AMD EPYC).", "r²SCAN single point (52 atoms, 96 k-points): 11 s on 16 vCPUs (AMD EPYC).", "r²SCAN single point with band energies, 2 runs (52 atoms, 3×3×3 k-mesh): 16 s (bands at 15 k-points) and 18 s (bands at 56 k-points) on 16 vCPUs.", "r²SCAN+SOC single point with band energies (52 atoms, 3×3×3 k-mesh, with a search for the band edges over many further k-points): 22 s on 16 vCPUs (AMD EPYC).", "Together these used 27 vCPU-minutes.", "Of these, the runs added for a study of the band edges with spin–orbit coupling (methods run: r²SCAN, r²SCAN+SOC) used 19 vCPU-minutes.", "A calculation may also rest on runs that weren't added for it."]}}